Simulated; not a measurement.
{"formula": "ZnGa2S4", "space_group": "I-42m", "property": "refractive index and optical absorption", "method": {"name": "r²SCAN by independent particles, moved to HSE06's gap, without excitons, local fields, phonons or spin–orbit coupling", "program": "dft", "known_error": "In our tests on 54 crystals with direct gaps over 1.2 eV, it missed the refractive index measured below the gap by 3% on average, while Abbe numbers were about a quarter too high, and absorption near the edge was often only half the measured."}, "notes": ["The onsets share the error of HSE06's gap. In our tests on 150 semiconductors to which it gave 1 to 4 eV, HSE06 missed the measured gap by 0.3 eV on average, and was up to about 1 eV too narrow in ionic ones.", "The remaining notes are on the crystal's structure and ground state.", "The gap in r²SCAN is typically 20 to 30% too narrow, by our tests."], "caution": "The crystal's structure or ground state is in some doubt; see the notes after the results.", "values": {"refractive_index_at_long_wavelengths": 2.34, "electronic_permittivity": 5.46, "refractive_index_at_589_nm": 2.44, "refractive_index_at_589_nm_by_polarisation": {"across c": 2.43, "along c": 2.45}, "birefringence_at_long_wavelengths": 0.018, "birefringence_at_589_nm": 0.02, "abbe_number": 18, "onset_of_direct_absorption_at_1_per_μm_eV": 3.19, "onset_above_band_gap_eV": 0.07, "onset_of_direct_absorption_at_10_per_μm_eV": 4.2, "direct_absorption_at_589_nm_per_μm": 0, "efficiency_of_an_ideal_solar_cell_0.5_μm_thick_by_direct_absorption_percent": 2.7}, "structure": {"cell": {"a": 5.192, "c": 10.801}, "sites": [["Zn", "2a", 0, 0, 0], ["Ga", "4d", 0, 0.5, 0.25], ["S", "8i", 0.2392, 0.2392, 0.377]], "relaxed_in": "r²SCAN", "starting_structure": "a calculated one from the Alexandria database"}, "ground_state": {"method": "r²SCAN", "program": "dft", "energy_above_hull_meV_per_atom": 9, "magnetic_order": "none"}, "notes_on_the_results": {"notes": ["Every transition is moved up by 0.64 eV, which makes the least direct gap 3.13 eV, as in HSE06. That is also its band gap.", "The transition across r²SCAN's least direct gap, at Γ, is allowed: its Kane energy 2|p|²/m is 3.97 eV, as a mean over polarisations (6.0 across c and 0.00 along c). That is summed over the 2 transitions within about 0.03 eV of the lowest.", "Some polarisation reaches 1 per μm at 3.16 eV, and at 3.38 eV all of them do, a spread of 0.22 eV. By axis, it is first reached at 3.16 eV across c and 3.38 eV along c.", "Up to 10 eV, the mean ε₂, smoothed by 0.1 eV, has a peak of 12 at 6.5 eV.", "Sunlight (AM1.5G) offers 1.3 mA/cm² above the band gap of 3.13 eV, of which a film 500 nm thick on a mirror, with no reflection at its front, absorbs 1.0. With only the radiative loss of a perfect absorber with that gap, a film's efficiency would be 2.7%.", "The remaining notes are on the crystal's structure and ground state.", "The crystal lies 9 meV per atom above another structure of this formula, one from the Materials Project in space group I-4."]}, "run_times": {"this_property": ["HSE06 single point with band energies (7 atoms, 75 k-points, bands at 3 k-points): 14 s on 16 vCPUs (AMD EPYC).", "r²SCAN single point with independent-particle optics (7 atoms, 147 k-points, 60 bands, k·p interpolation between the k-points): 19 s on 4 vCPUs (AMD EPYC).", "r²SCAN single point with independent-particle optics (7 atoms, 147 k-points, 1 k-point for the optics, 13 empty bands): 9 s on 4 vCPUs (AMD EPYC).", "Together these used 5.6 vCPU-minutes."]}}